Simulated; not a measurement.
{"step": "HCO* → CO* + H*", "face": "η₂-CuAl(001)", "about": "Part of a network of reactions for the thermal atomic layer deposition of CuAl on itself. The slab was cut from the crystal at rev-vdW-DF2's lattice (a = 12.064, b = 4.085, c = 6.914 Å), and is 11.3 Å thick, with its lowest 70% of atoms held and Al and Cu outermost. That cell is monoclinic, with β = 124.9°. In rev-vdW-DF2 it had the lowest surface energy of 43 endings of 6 low-index faces that aren't polar, each in its smallest cell, at chemical potentials midway between those of the film's equilibria with its two neighbouring solids. In rev-vdW-DF2's tests of this slab with Cl, CO and an adatom, a finer k-mesh than the energies' moved an energy of adsorption by up to 0.02 eV (1.6%), a wider cell (where the site was the same) by 0.01 eV (1.1%), and more held layers by 0.05 eV (3.6%), where the percentages are of those energies' mean size. The film is taken to be this form of the crystal, though it may grow in another, or be amorphous.", "method": "Plane-wave PAW DFT in our DFT code. rev-vdW-DF2 made the structures and vibrations, from starts that learned potentials proposed, and r²SCAN+rVV10, optB88-vdW and RPBE are single points on those structures. optB88-vdW is close kin to rev-vdW-DF2, so their agreement shows little, and RPBE has no dispersion, so it binds large fragments too weakly. A star marks what is adsorbed. Each fragment is alone in its cell on a clean face, where a film that grows is crowded and rough. Energies are electronic, with no zero-point energy unless they say so. The slab is Al60Cu55, with its lowest 80 atoms held, in a cell of 1.23 nm² by 27.5 Å, with a dipole correction. Its k-mesh is 2×2 shifted for structures and 3×3 shifted for energies, which are extrapolated from a Gaussian smearing of 0.2 eV. Each energy had a search for lower electronic states. rev-vdW-DF2's also tested for a magnet, and the other methods have spin only where it found one. Wavenumbers are with the slab held still, so by the reduced mass the stretch of a bond to one of its atoms is too low, by up to about half where that atom is much the lighter. Reactants and products are each at their lowest found, and apart, from runs that aren't among those timed here. Atoms count as bonded within 1.22 times the sum of their covalent radii plus 0.1 Å, and hollows of different stacking aren't told apart.", "search": "The learned potential PET-MAD began 18 scans and 40 guesses with the bonds half made, and refined the lowest, which it also tried at 24 other places. Another learned potential climbed from 32 copies of the lowest tops. DFT tried 2 of the lowest paths, and a lower one may exist. Moves between sites and conformers are taken to be faster than the step. One calculator jumped between all these structures, which is the likely cause of any warning on its trajectory's energy.", "known_errors": ["Against 15 barriers of small molecules on Ru, Rh, Ir and NiAl, derived from measurements (three are those of functionals that match molecular beams, one of them RPBE), the mean absolute error was 0.41 eV (46% of the mean size) in rev-vdW-DF2, 0.50 (55%) in r²SCAN+rVV10, 0.35 (39%) in optB88-vdW and 0.16 (18%) in RPBE. On average rev-vdW-DF2 put the 7 from the gas 0.56 eV (77%) too low, the 5 splittings on the surface 0.29 eV (31%) too low and the 3 recombinations 0.28 eV (22%) too high. In rev-vdW-DF2, 29 differences between them of over 0.2 eV (0.87 on average) were 58% off, and 86% had the right sign. So rev-vdW-DF2 missed our pass mark (0.2 eV and 25%, with differences under 50% off and 85% right in sign). RPBE met it. Trends between faces are barely tested. No measured case had a halogen, a precursor or a large ligand, or was on Mo or a silicide.", "A random 162 steps were searched again on PET-MAD alone, about three times as hard and from another seed. In rev-vdW-DF2 its top was over 0.1 eV lower (about 14% of a typical barrier) in 24, and that much higher in 11. Only 10 of the lower ones were converged saddles that lead to the products, and those were at most 0.5 eV lower.", "As a test of the program alone, VASP made r²SCAN+rVV10 single points on the same structures for 1099 steps of smaller fragments without spin. Its barriers differed from our DFT code's by a mean 0.004 eV (0.6% of their mean size), and by at most 0.03."], "outcome": "The top is a saddle that was converged on DFT's forces, with a negative curvature along its mode. DFT relaxations from its two sides gave the structures before and after it. Those could stop at 0.05 eV/Å, so either may be a shelf and no true minimum.", "top_above_the_reactants_eV": {"rev-vdW-DF2": 0.85, "r²SCAN+rVV10": 0.91, "optB88-vdW": 0.87, "RPBE": 0.71, "range": "0.20 eV, 24% of their mean size (0.06 eV without RPBE)"}, "reaction_energy_eV": {"rev-vdW-DF2": 0.73, "r²SCAN+rVV10": 0.79, "optB88-vdW": 0.7, "RPBE": 0.55, "range": "0.24 eV, 35% of their mean size (0.09 eV without RPBE)", "signs": "agree"}, "rates": {"about": "By transition-state theory, at kT/h over the highest in free energy of the top and the two sides, with no tunnelling, diffusion or count of equivalent paths. Where two fragments meet, a constant is per site, and is to be multiplied by both coverages. The adsorbate's atoms vibrate harmonically on a rigid slab, with imaginary modes and those under 50 cm⁻¹ raised to that, which understates the entropy of what is loosely bound.", "°C": [200, 300, 400], "forward": {"rev-vdW-DF2_zero_point_change_to_the_top_eV": -0.16, "rev-vdW-DF2_prefactor_over_the_top_at_300_°C_per_s": "4.0e+13", "log10_rate_constant_per_s": {"rev-vdW-DF2": [6.1, 7.5, 8.5], "r²SCAN+rVV10": [5.5, 7.0, 8.1], "optB88-vdW": [5.9, 7.4, 8.4], "RPBE": [7.6, 8.7, 9.5], "range": [2.1, 1.7, 1.4], "range_without_RPBE": [0.6, 0.5, 0.4]}}, "backward": {"rev-vdW-DF2_zero_point_change_to_the_top_eV": -0.03, "rev-vdW-DF2_prefactor_over_the_top_at_300_°C_per_s": "2.1e+12", "log10_rate_constant_per_s": {"rev-vdW-DF2": [11.3, 11.5, 11.6], "r²SCAN+rVV10": [11.3, 11.5, 11.7], "optB88-vdW": [10.9, 11.2, 11.3], "RPBE": [10.9, 11.2, 11.4], "range": [0.4, 0.3, 0.4], "range_without_RPBE": [0.4, 0.3, 0.4]}}}, "in_rev-vdW-DF2": {"apart": {"HCO*": "C to 1 Al; O to 1 Al", "CO*": "C to 1 Al", "H*": "H to 1 Al"}, "along_the_path": {"before": {"eV_against_the_top_on_the_structures_mesh": -0.05, "parting_C1–H2_Å": 1.31, "bonded": "C to 1 Al; H to 1 Al"}, "top": {"eV_against_the_top_on_the_structures_mesh": 0.0, "parting_C1–H2_Å": 1.7, "bonded": "C to 1 Al; H to 1 Al"}, "after": {"eV_against_the_top_on_the_structures_mesh": -0.15, "parting_C1–H2_Å": 2.86, "bonded": "C to 1 Al; H to 1 Al"}}, "at_the_top": {"bonds_to_the_slab_Å": {"C1–Al(s)": [2.09], "H2–Al(s)": [1.7]}, "own_bonds_Å": {"C1–O3": 1.16}, "bader_charge_e": -0.95, "bader_charges_e": {"C1": 0.68, "H2": -0.53, "O3": -1.09}, "work_function_eV": {"clean": 4.09, "with_it": 4.35}, "largest_move_of_a_slab_atom_Å": 0.33, "wavenumbers_cm-1": "291i 43 148 279 320 420 587 1375 1931", "structure_Å": "C1 0.00 0.00 1.94; H2 -1.63 -0.33 1.56; O3 0.17 -0.11 3.08; Al(s) 0.75 0.57 0.07; Al(s) -2.46 -0.94 0.21"}}, "run_times": ["a search for a fragment's poses with the learned potential PET-MAD (118 atoms): 197 s on 16 vCPUs (AMD EPYC).", "a search for a step's saddles with the learned potential PET-MAD (118 atoms): 1,607 s on 16 vCPUs (AMD EPYC).", "rev-vdW-DF2 search for a saddle and its ends in our DFT code, with the learned potential PET-MAD choosing the steps, 2 runs (118 atoms): 475 to 714 s each on 16 vCPUs (Intel Xeon).", "rev-vdW-DF2 relaxation of a slab in our DFT code (115 atoms): 109 s on 16 vCPUs (Intel Xeon).", "rev-vdW-DF2 single point on a slab in our DFT code, with a search for lower electronic states, 3 runs (115 to 118 atoms): 61 to 735 s each on 16 vCPUs (Intel Xeon).", "r²SCAN+rVV10 single point on a slab in our DFT code, with a search for lower electronic states, 2 runs (115 to 118 atoms): 171 to 225 s each on 16 vCPUs (AMD EPYC).", "optB88-vdW single point on a slab in our DFT code, with a search for lower electronic states, 2 runs (115 to 118 atoms): 134 to 266 s each on 16 vCPUs (Intel Xeon).", "RPBE single point on a slab in our DFT code, with a search for lower electronic states, 2 runs (115 to 118 atoms): 43 to 54 s each on 16 vCPUs (AMD EPYC).", "searches for saddles and their ends with a learned potential, and not DFT (118 atoms): 49 s on one shared H100.", "rev-vdW-DF2 force constants of an adsorbate by finite differences in our DFT code (118 atoms): 957 s on 16 vCPUs (Intel Xeon)."]}